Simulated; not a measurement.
{"formula": "ScMg2Al", "space_group": "Pmmm", "property": "Bader charges", "method": {"name": "r²SCAN, with Bader's analysis of the density", "program": "our DFT code", "known_error": "In our tests on over 100 crystals, our DFT code's and VASP's mean charges of an element differed by 0.01 e in the median, and by about 0.3 e at most, in perchlorates, where our DFT code's match a calculation with all the electrons."}, "notes": ["Sites are numbered by element in the order of the structure's list, and are given only where an element's atoms differ by 0.05 e or more.", "A Bader charge is not an oxidation state: in a salt it's usually smaller, and in an alloy it also counts how the atoms share the space.", "Our own script averages the atoms' charges, and gives any maximum of the density on a bond between two like atoms of a non-metal or metalloid to those atoms.", "Electrons between the atoms, as in an electride, count as an atom's unless the density has a maximum there."], "structure": {"cell": {"a": 4.016, "b": 4.441, "c": 4.601}, "sites": [["Sc", "1a", 0, 0, 0], ["Mg", "1d", 0.5, 0, 0.5], ["Mg", "1g", 0, 0.5, 0.5], ["Al", "1f", 0.5, 0.5, 0]], "relaxed_in": "r²SCAN", "starting_structure": "a calculated one from the Alexandria database"}, "values": {"mean_charges_e": {"Sc": 1.19, "Mg": 0.75, "Al": -2.69}, "charges_of_unlike_sites_e": {"Mg1": 0.95, "Mg2": 0.56}, "mean_basin_volumes_Å3": {"Sc": 14.5, "Mg": 13.1, "Al": 41.4}}, "ground_state": {"method": "r²SCAN", "program": "our DFT code", "energy_above_hull_meV_per_atom": 39, "magnetic_order": "none"}, "run_times": {"this_property": ["Our DFT code, r²SCAN single point with Bader charges (4 atoms, 2,640 k-points): 28 s on 4 vCPUs (Intel Xeon)."]}}